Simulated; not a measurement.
{"material": "amorphous Hf₅₇Si₃₅Mg₈ oxide", "nominal_atomic_percent": {"Hf": 19.52, "Mg": 2.74, "O": 65.75, "Si": 11.99}, "how_its_cells_were_made": "The learned potential PET-MAD-S 1.6 cooled 6 melts of about 100 atoms (starting temperature 4200 to 4500 K) at 93 to 99 K/ps, with its pressure corrected to DFT's, to 45% of their starting temperature, and then to 300 K in a few ps. VASP, in r²SCAN+rVV10 without spin, then relaxed each glass's atoms and volume at 0 K. Springs kept the hot anions from pairing. So fast a quench leaves more disorder than a real glass has, and the composition may really crystallise or unmix.", "cell": "Number 5 of 6. One cell's values scatter about the glass's.", "atoms_in_the_cell": {"Hf": 20, "Mg": 3, "O": 67, "Si": 12}, "structure": {"method": "A learned potential's quench, last relaxed in r²SCAN+rVV10 by our DFT code.", "cubic_cell_side_angstrom": 10.818, "positions_angstrom": {"Hf": [[9.64, 1.68, 3.72], [9.76, 8.57, 4.84], [9.43, 5.01, 5.04], [6.22, 7.42, 9.99], [3.82, 6.31, 7.34], [2.6, 1.08, 2.71], [0.17, 1.15, 0.73], [8.24, 1.94, 7.37], [8.92, 7.67, 7.88], [6.72, 5.78, 2.31], [3.99, 4.04, 3.96], [7.34, 4.5, 9.29], [6.36, 2.48, 2.31], [5.06, 9.94, 1.16], [10.55, 8.01, 0.28], [8.19, 10.1, 10.17], [1.72, 6.53, 4.77], [9.53, 4.3, 1.77], [4.06, 2.78, 7.48], [4.63, 8.61, 4.36]], "Mg": [[6.61, 3.5, 5.58], [3.13, 8.3, 10.2], [6.92, 10.62, 4.42]], "O": [[3.43, 5.5, 5.31], [7.44, 5.22, 5.65], [4.95, 1.51, 9.14], [4.33, 2.34, 2.7], [4.39, 7.32, 9.03], [6.54, 5.74, 0.14], [1.7, 6.44, 7.18], [8.1, 7.58, 5.87], [3.22, 10.32, 4.51], [10.04, 3.63, 3.65], [10.09, 8.78, 6.77], [8.11, 9.22, 3.8], [9.84, 5.88, 7.1], [6.01, 9.31, 5.66], [0.68, 4.59, 5.47], [7.22, 7.68, 1.68], [8.55, 2.8, 5.6], [3.09, 8.22, 5.86], [1.51, 8.46, 0.26], [9.86, 0.76, 7.57], [4.51, 7.81, 0.89], [7.26, 6.38, 8.53], [9.04, 3.56, 8.34], [0.51, 0.84, 2.87], [10.77, 6.17, 1.32], [5.52, 6.87, 6.51], [3.27, 7.52, 3.21], [3.72, 10.16, 10.11], [7.5, 1.42, 3.5], [0.29, 1.92, 5.55], [0.73, 3.86, 1.24], [2.24, 3.17, 6.88], [5.61, 9.8, 3.1], [10.69, 7.15, 9.05], [7.85, 10.17, 1.33], [8.59, 8.14, 9.98], [2.32, 2.79, 4.23], [2.07, 1.49, 0.9], [6.24, 9.38, 10.34], [0.6, 4.63, 8.89], [4.2, 4.63, 8.19], [6.3, 3.26, 10.47], [6.05, 4.01, 3.69], [4.61, 5.48, 2.33], [3.06, 0.97, 7.85], [2.59, 6.04, 0.82], [10.67, 2.27, 9.94], [10.15, 10.25, 10.72], [8.58, 5.63, 3.17], [5.88, 1.04, 0.76], [10.48, 6.67, 4.59], [9.77, 8.49, 2.12], [7.55, 9.33, 8.0], [3.35, 10.29, 1.92], [7.52, 3.94, 1.7], [4.72, 3.0, 5.63], [9.8, 10.76, 5.02], [1.05, 8.65, 4.53], [5.01, 10.04, 7.88], [1.89, 5.33, 3.13], [6.61, 3.26, 7.72], [9.17, 4.51, 10.48], [7.54, 1.12, 9.42], [6.11, 6.99, 4.06], [9.44, 2.14, 1.68], [6.93, 0.61, 6.47], [1.32, 10.44, 6.41]], "Si": [[3.69, 6.72, 1.83], [8.2, 8.86, 2.22], [0.38, 5.98, 8.01], [2.14, 9.51, 5.38], [6.2, 1.73, 10.13], [4.04, 0.15, 8.78], [10.22, 3.7, 9.47], [10.75, 0.45, 6.28], [1.4, 3.14, 5.54], [6.77, 6.69, 5.53], [1.33, 5.3, 1.58], [6.39, 10.0, 7.07]]}}, "density": {"method": "The volume that VASP's r²SCAN+rVV10 gave after the learned potential's quench.", "known_error": "It was 4% from the measured density (root mean square) in 45 oxide glasses and dense films.", "g_per_cm3": 6.63}, "thermal_conductivity": {"method": "Calculated by the harmonic theory of Allen and Feldman, in r²SCAN+rVV10 without spin, by our plane-wave PAW DFT code. That relaxed the cell's atoms again at its volume, to 0.003 eV/Å, and found its force constants by perturbation theory, at 500 eV and Γ. They were interpolated to 4×4×4 wavevectors, with the long-ranged forces of the Born charges. A mode's diffusivity sums its couplings to the others by the heat flux, and we gave that sum's delta function a Gaussian's standard deviation of 1.3 meV, which is four spacings of the lower half of the modes. The modes have Bose–Einstein statistics, and the structure is frozen at every temperature. Anharmonicity, the long free paths of sound waves, any electrons' heat and a film's interfaces are left out.", "known_error": "It usually reads low, and it failed its check on films. For about 55 bulk oxide glasses at room temperature, it gave a median 0.8 of the measured value, and 0.65 to 1.1 for eight in ten. About a quarter of those were measured as diffusivities, which we multiplied by our own heat capacities. For 19 oxide and nitride films the median was 0.8 too, but that range was 0.5 to 1.6, and it predicted the changes between one laboratory's films no better than assuming none. In–Zn and In–Ga–Zn oxides read 0.45 to 0.75, and no oxide of Hf or Zr could be checked. Other temperatures are nearly unchecked, and the cold values can be much lower still, as Si₃N₄'s was at 100 K.", "at_300_k_w_per_m_k": 0.649, "along_x_y_and_z_at_300_k_w_per_m_k": [0.675, 0.672, 0.599], "by_temperature_w_per_m_k": {"100 K": 0.313, "150 K": 0.434, "200 K": 0.528, "250 K": 0.597, "300 K": 0.649, "400 K": 0.716, "500 K": 0.756, "600 K": 0.78}}, "dielectric_response": {"method": "Perturbation theory in r²SCAN+rVV10 by our DFT code, on a shifted 2×2×2 mesh, with the ions' part from the harmonic modes at Γ. One soft mode can dominate that part in a cell.", "known_error": "These weren't themselves checked against measurements. In 356 oxide cells both constants were a median 2% above those of a method in VASP, whose static constant erred by about 25% against measured oxides. That one was 1.6 to 1.8 times too high for five of nine films with much La or Zr, and only 0.4 to 0.6 of the four highest measured constants, those of Nb₂O₅, SrTa₂O₆, LaLuO₃ and a bismuth borate.", "electronic_dielectric_constant": 3.49, "static_dielectric_constant": 12.9, "mean_born_charges_e": {"Hf": 4.73, "Mg": 2.12, "O": -2.12, "Si": 3.39}}, "run_times": ["r²SCAN+rVV10 relaxation, perturbation theory with a field and Allen–Feldman sums in our DFT code (102 atoms): 780 s on 16 vCPUs (AMD EPYC)."]}